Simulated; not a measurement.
{"formula": "CaSnS3", "space_group": "R-3", "property": "band gap", "method": {"name": "HSE06, without phonons or spin–orbit coupling, but for the values that name the coupling", "program": "dft", "known_error": "In our tests on 150 semiconductors to which it gave 1 to 4 eV, HSE06 missed the measured gap by 0.3 eV on average, and was up to about 1 eV too narrow in ionic ones."}, "notes": ["HSE06's band edges were sought on its k-mesh, at points where the ground state's bands lie at or near their edges, and where its own levels pointed to a narrower gap. So a place that symmetry doesn't fix is usually taken from those bands, and is only rough.", "The change that spin–orbit coupling makes to the gap is from HSE06 made self-consistent with it.", "Coordinates of k are in the reciprocal axes of the conventional cell."], "structure": {"cell": {"a": 6.68, "c": 18.642}, "sites": [["Ca", "6c", 0, 0, 0.1431], ["Sn", "6c", 0, 0, 0.3421], ["S", "18f", 0.0166, 0.3812, 0.9214]], "relaxed_in": "r²SCAN", "starting_structure": "a calculated one from the Open Quantum Materials Database"}, "values": {"band_gap_eV": 2.66, "gap_type": "indirect", "valence_top_at": "near k = (0.23, −0.12, 0.87)", "conduction_bottom_at": "Γ", "least_direct_gap_eV": 2.84, "least_direct_gap_at": "zone-boundary point k = (0, 0, 1.5)", "band_gap_with_spin_orbit_eV": 2.66, "least_direct_gap_with_spin_orbit_eV": 2.81}, "measured": ["Measured on CaSnS3 (orthorhombic, Pnma): band gap 1.72 eV (film)."], "ground_state": {"method": "r²SCAN", "program": "dft", "energy_above_hull_meV_per_atom": 66, "band_gap_eV": 2.18, "band_gap_with_spin_orbit_eV": 2.18, "magnetic_order": "none"}, "run_times": {"this_property": ["HSE06 single point with band energies, 2 runs (10 atoms): 11 s (16 k-points, bands at 2 k-points) and 17 s (50 k-points, bands at 5 k-points) on 16 vCPUs (AMD EPYC).", "HSE06+SOC single point with band energies (10 atoms, 16 k-points, bands at 2 k-points): 66 s on 16 vCPUs (AMD EPYC).", "Together these used 25 vCPU-minutes."]}}